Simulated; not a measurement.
{"material": "amorphous SiO₂/largely crystalline HfO₂ with an oxide layer of 50% Dy and 50% Nb", "family": "dipole layers between amorphous silica and largely crystalline hafnia", "design": {"dopant": "Dy", "codopant": "Nb", "share": 50}, "added_cations_1e14_per_cm2": {"Dy": 3.63, "Nb": 3.63}, "method": "Learned potentials made this structure. NEP89 quenched the two films, and PET-MAD relaxed them, and then, with every mass set to 25 u, melted the middle of the stack at 5000 K, held it at 3200 K for 4.5 ps, cooled it to 1400 K in 9 ps and then to 100 K, and relaxed it. r²SCAN in our DFT code at 500 eV (PAW, Γ point, dipole correction) then relaxed it for up to 12 steps, towards 0.12 eV/Å. Atoms tagged 0 stayed where the potentials put them, and those tagged 2 moved as one body. The undoped stacks' and crystalline oxides' values were calculated beforehand in our DFT code, with the same PAW files. A threshold shift is the vacuum step of a blank, which is the same stack with a layer of HfO₂, less this stack's. The learned potential is poor for open 4f shells, so it melted Y in place of Dy, and only the DFT relaxation tells the two apart. There Dy is trivalent, with its 4f electrons held in the core, so their levels are left out of the gap.", "check_against_measurements": "This method missed its check: for six elements, differences between mean shifts were 0.32 V off, where 0.25 was allowed and predicting no change gives 0.44. That supports a large change's direction, and not its size. The other quantities are unchecked. Measured with Dy alone, in other stacks: about −0.25 V from a 1 nm cap, of which an unknown share reached the interface (Van Elshocht et al., Journal of Vacuum Science and Technology B 27, 209, 2009). No measured shift was compared for Nb.", "limits": "There is no silicon channel, gate metal or fixed charge, and the layer was put at the interface by hand. The potentials have no explicit long-range electrostatics. PET-MAD's energies favour large dipoles more than r²SCAN's do, so it probably exaggerates differences between layers. The slab's free faces can set its gap. The melt's height is fixed by an assumed volume for each oxide, which the added thickness mostly repeats.", "note": "This is one small glass. Its step scatters from glass to glass by 0.6 to 1.2 V, depending on the layer, so only the mean of many is a prediction. A state's shares are as our DFT code divides it among the atoms, and another division would give other shares.", "caution": "Some of these results are doubtful; see the notes after them.", "zero_of_the_shifts": "The blank only adds HfO₂ to HfO₂, which should shift nothing, yet its vacuum step lies 0.26 ± 0.05 V from that of the stack with no layer, for an unknown cause. So the zero of these shifts is unsure by about that much, and those from the blank were mostly more negative than the measured ones.", "threshold_shift_of_all_cells_V": {"mean": -0.308, "standard_error": 0.074, "cells": 126, "mean_from_the_stack_with_no_layer": -0.041}, "r2SCAN": {"vacuum_step_hafnia_less_silica_eV": -1.663, "slab_gap_eV": 3.632, "highest_filled_state_shares": {"O": 0.94, "Si": 0.0, "Hf": 0.05, "Dy": 0.0, "Nb": 0.01}, "lowest_empty_state_shares": {"O": 0.34, "Si": 0.01, "Hf": 0.02, "Dy": 0.01, "Nb": 0.62}, "threshold_shift_V": 0.036, "largest_force_left_eV_per_angstrom": 0.167, "dopants": {"Dy": {"effective_coordination_number": 5.98, "oxygen_bond_angstrom": 2.278, "share_of_its_oxygens_on_Si": 0.26, "share_of_its_oxygens_on_Hf": 0.74}, "Nb": {"effective_coordination_number": 4.3, "oxygen_bond_angstrom": 1.884, "share_of_its_oxygens_on_Si": 0.31, "share_of_its_oxygens_on_Hf": 0.38}}, "Si_O_Si_bridges": 41, "oxygens_on_one_Si": 14, "O_O_bonds": 0}, "structure_from_the_learned_potentials": {"cell_angstrom": [10.5, 10.5, 30.0], "elements": "O O O Si O Si Si Si O O O O O O Si O Si Si O O O O O O Si O Si O O Si Si Si O Si O O O Si Si O O O O O O O O Si O O O Si O Si O O O O O O Si O Si O Si O Si O Si O Si O O O O O O O Hf O O O O O O Hf Hf Hf O Hf O Hf O O Hf O O O O O O O O O O Hf O O Hf O O O O Hf O Hf Hf O O O O Hf O Hf O O Hf O O O Hf Hf O O Hf Hf Hf Hf O Hf Hf O O Hf O O Dy O Dy O O Nb O O Nb Dy O O Nb Dy O O O O O O Nb O", "tags": "101000111111111001111000110001010101111100111011101011100000001001110000112112112122122211111222121211211222112211112222212112211111212222212221111111111111111111111111", "positions_angstrom": [[6.423, 7.538, 11.444], [4.009, 0.845, 5.933], [0.836, 0.516, 17.144], [4.506, 9.771, 6.048], [3.148, 3.468, 6.4], [2.521, 4.906, 6.996], [3.274, 4.895, 9.938], [9.273, 2.969, 9.404], [10.049, 2.766, 16.397], [7.872, 1.208, 11.899], [4.512, 4.438, 13.593], [0.917, 9.251, 15.344], [10.254, 4.46, 12.08], [5.783, 9.96, 15.31], [5.866, 3.573, 13.928], [4.399, 2.02, 8.293], [7.486, 9.611, 6.239], [4.4, 2.037, 9.909], [2.793, 9.727, 18.572], [3.767, 0.703, 10.61], [5.867, 2.238, 10.49], [7.993, 0.663, 6.098], [10.472, 0.589, 6.482], [8.596, 8.468, 5.825], [4.749, 9.99, 11.134], [8.486, 4.764, 17.204], [9.773, 7.464, 6.381], [3.448, 8.718, 5.336], [9.188, 4.302, 8.51], [1.346, 10.218, 14.106], [3.411, 1.947, 6.995], [7.772, 5.97, 17.961], [0.634, 7.739, 5.491], [0.927, 3.864, 11.191], [2.069, 1.305, 7.653], [8.801, 8.756, 12.297], [8.59, 6.287, 11.599], [8.008, 7.741, 11.217], [9.61, 5.752, 12.751], [8.17, 3.333, 10.476], [2.666, 6.396, 6.288], [0.243, 10.16, 8.878], [8.498, 8.394, 9.806], [1.744, 5.074, 10.457], [1.92, 3.281, 12.363], [9.349, 5.873, 6.308], [5.895, 9.895, 9.94], [10.465, 8.391, 12.172], [0.352, 8.207, 10.604], [8.902, 1.745, 8.376], [3.571, 3.361, 10.312], [9.834, 4.478, 7.021], [4.325, 5.876, 10.691], [7.161, 2.524, 11.407], [0.251, 2.835, 10.123], [1.863, 9.152, 7.177], [10.144, 7.732, 7.957], [6.03, 9.548, 5.466], [9.42, 3.087, 6.216], [0.948, 4.583, 7.17], [9.185, 1.55, 6.776], [3.348, 5.159, 8.354], [5.08, 7.291, 10.531], [7.209, 9.273, 7.802], [2.166, 7.961, 6.062], [3.994, 0.906, 16.795], [10.05, 8.686, 9.272], [9.062, 5.244, 14.164], [1.078, 0.036, 7.538], [4.611, 9.432, 7.645], [5.838, 8.989, 8.6], [5.655, 7.423, 8.988], [3.753, 4.641, 16.699], [0.514, 0.847, 20.983], [1.64, 4.31, 24.611], [8.659, 0.364, 17.632], [8.115, 8.054, 20.288], [4.079, 0.801, 24.661], [9.782, 0.947, 19.213], [8.529, 9.729, 15.193], [1.676, 2.563, 22.654], [5.759, 2.347, 18.924], [1.639, 0.81, 24.608], [6.892, 7.804, 24.612], [2.974, 7.928, 20.731], [5.517, 4.304, 23.138], [0.269, 4.306, 23.136], [8.185, 6.053, 24.236], [3.171, 4.315, 20.668], [10.156, 4.269, 18.991], [6.266, 5.876, 18.571], [2.202, 6.144, 20.6], [6.134, 4.342, 20.857], [4.082, 4.303, 24.662], [5.517, 0.802, 23.139], [9.33, 0.806, 24.664], [3.162, 2.515, 18.731], [1.678, 9.554, 22.654], [0.238, 9.532, 19.115], [9.333, 4.305, 24.661], [8.173, 0.537, 20.401], [0.419, 7.937, 21.062], [9.648, 2.558, 22.846], [5.361, 10.207, 12.585], [8.602, 5.752, 19.447], [8.183, 9.552, 24.237], [9.653, 9.558, 22.848], [4.4, 2.552, 22.848], [6.758, 9.565, 20.521], [8.695, 2.863, 19.503], [6.927, 6.055, 22.652], [9.651, 6.055, 22.842], [3.115, 6.075, 18.704], [6.999, 2.378, 20.466], [5.703, 7.775, 21.014], [8.581, 3.777, 15.38], [8.182, 2.555, 24.238], [4.402, 9.552, 22.846], [6.928, 9.549, 22.655], [6.892, 4.307, 24.608], [1.641, 7.803, 24.605], [4.322, 0.765, 18.935], [1.678, 6.051, 22.649], [9.669, 0.795, 15.781], [1.06, 4.646, 17.467], [4.402, 6.052, 22.845], [0.266, 0.808, 23.138], [5.673, 0.788, 21.0], [1.883, 5.258, 14.882], [0.555, 6.048, 19.479], [1.872, 9.563, 20.531], [1.995, 2.586, 20.56], [9.333, 7.803, 24.658], [8.249, 1.876, 14.762], [0.269, 7.804, 23.133], [5.52, 7.802, 23.138], [2.933, 6.052, 24.234], [2.932, 2.554, 24.237], [4.082, 7.802, 24.662], [9.893, 7.663, 19.346], [2.933, 9.551, 24.236], [6.925, 2.553, 22.656], [6.889, 0.803, 24.608], [6.901, 6.267, 20.599], [0.88, 9.565, 12.716], [0.576, 1.092, 14.346], [7.345, 0.03, 13.511], [0.474, 4.071, 20.938], [4.552, 4.288, 18.823], [5.426, 1.999, 14.154], [2.963, 10.334, 14.127], [1.521, 9.08, 17.191], [2.887, 2.485, 14.972], [0.157, 6.996, 12.963], [2.443, 5.903, 16.929], [1.784, 2.511, 16.934], [2.824, 7.771, 16.531], [4.054, 8.49, 10.954], [2.732, 3.962, 13.929], [7.258, 9.383, 16.899], [3.083, 0.766, 20.6], [0.457, 7.602, 17.526], [8.15, 7.47, 17.55], [5.882, 9.851, 18.72], [6.596, 4.119, 15.233], [0.663, 2.472, 18.96], [4.406, 0.644, 15.009], [6.777, 3.58, 12.603]]}, "structure_after_r2SCAN": {"cell_angstrom": [10.5, 10.5, 30.0], "elements": "O O O Si O Si Si Si O O O O O O Si O Si Si O O O O O O Si O Si O O Si Si Si O Si O O O Si Si O O O O O O O O Si O O O Si O Si O O O O O O Si O Si O Si O Si O Si O Si O O O O O O O Hf O O O O O O Hf Hf Hf O Hf O Hf O O Hf O O O O O O O O O O Hf O O Hf O O O O Hf O Hf Hf O O O O Hf O Hf O O Hf O O O Hf Hf O O Hf Hf Hf Hf O Hf Hf O O Hf O O Dy O Dy O O Nb O O Nb Dy O O Nb Dy O O O O O O Nb O", "tags": "101000111111111001111000110001010101111100111011101011100000001001110000112112112122122211111222121211211222112211112222212112211111212222212221111111111111111111111111", "positions_angstrom": [[6.398, 7.52, 11.451], [4.009, 0.845, 5.933], [0.496, 0.052, 17.341], [4.506, 9.771, 6.048], [3.148, 3.468, 6.4], [2.521, 4.906, 6.996], [3.319, 4.867, 9.941], [9.293, 2.961, 9.402], [9.699, 2.5, 16.791], [7.881, 1.054, 11.926], [4.461, 4.201, 13.634], [1.167, 8.915, 15.34], [10.308, 4.472, 12.068], [5.609, 9.79, 15.398], [5.833, 3.375, 13.961], [4.399, 2.02, 8.293], [7.486, 9.611, 6.239], [4.448, 2.013, 9.901], [2.508, 9.343, 18.72], [3.775, 0.705, 10.608], [5.949, 2.135, 10.416], [7.993, 0.663, 6.098], [10.472, 0.589, 6.482], [8.596, 8.468, 5.825], [4.728, 9.97, 11.122], [8.292, 4.504, 17.296], [9.773, 7.464, 6.381], [3.448, 8.718, 5.336], [9.188, 4.302, 8.51], [1.307, 10.099, 14.25], [3.411, 1.947, 6.995], [7.463, 5.611, 18.11], [0.634, 7.739, 5.491], [0.956, 3.806, 11.2], [2.069, 1.305, 7.653], [8.734, 8.697, 12.332], [8.518, 6.214, 11.732], [7.988, 7.663, 11.25], [9.616, 5.686, 12.82], [8.238, 3.241, 10.548], [2.666, 6.396, 6.288], [0.243, 10.16, 8.878], [8.509, 8.298, 9.836], [1.807, 5.012, 10.509], [1.872, 3.1, 12.368], [9.349, 5.873, 6.308], [5.888, 9.877, 9.946], [10.395, 8.383, 12.228], [0.343, 8.254, 10.665], [8.902, 1.745, 8.376], [3.679, 3.357, 10.346], [9.834, 4.478, 7.021], [4.35, 5.863, 10.691], [7.198, 2.375, 11.402], [0.285, 2.828, 10.087], [1.863, 9.152, 7.177], [10.144, 7.732, 7.957], [6.03, 9.548, 5.466], [9.42, 3.087, 6.216], [0.948, 4.583, 7.17], [9.185, 1.55, 6.776], [3.348, 5.159, 8.354], [5.07, 7.285, 10.522], [7.209, 9.273, 7.802], [2.166, 7.961, 6.062], [3.661, 0.536, 16.882], [10.05, 8.676, 9.293], [9.137, 5.058, 14.226], [1.078, 0.036, 7.538], [4.611, 9.432, 7.645], [5.838, 8.989, 8.6], [5.655, 7.423, 8.988], [3.794, 4.247, 16.894], [0.183, 0.533, 21.156], [1.296, 3.884, 24.738], [8.334, 0.026, 17.78], [7.81, 7.637, 20.429], [3.735, 0.375, 24.788], [9.502, 0.546, 19.398], [8.352, 9.524, 15.299], [1.331, 2.137, 22.781], [5.503, 1.905, 19.062], [1.295, 0.384, 24.734], [6.548, 7.378, 24.739], [2.56, 7.44, 20.819], [5.172, 3.878, 23.265], [-0.076, 3.88, 23.262], [7.841, 5.627, 24.362], [2.832, 3.88, 20.874], [9.835, 3.813, 18.813], [5.971, 5.45, 18.713], [1.685, 5.65, 20.67], [5.818, 3.917, 20.992], [3.738, 3.877, 24.789], [5.172, 0.376, 23.266], [8.985, 0.38, 24.79], [2.904, 2.079, 18.898], [1.333, 9.128, 22.78], [-0.162, 9.157, 19.514], [8.988, 3.879, 24.788], [7.852, 0.14, 20.55], [0.077, 7.266, 21.17], [9.304, 2.131, 22.972], [5.322, 10.166, 12.58], [8.302, 5.346, 19.57], [7.839, 9.126, 24.364], [9.309, 9.132, 22.975], [4.056, 2.126, 22.975], [6.457, 9.138, 20.637], [8.414, 2.482, 19.619], [6.582, 5.629, 22.779], [9.307, 5.629, 22.969], [2.838, 5.543, 18.907], [6.734, 1.956, 20.592], [5.397, 7.356, 21.137], [8.522, 3.603, 15.425], [7.838, 2.128, 24.365], [4.057, 9.126, 22.972], [6.584, 9.123, 22.781], [6.547, 3.881, 24.735], [1.297, 7.377, 24.732], [4.043, 0.347, 19.144], [1.333, 5.625, 22.776], [9.376, 0.562, 16.034], [1.0, 4.114, 17.417], [4.058, 5.626, 22.972], [-0.079, 0.382, 23.265], [5.334, 0.354, 21.108], [1.887, 4.997, 14.95], [0.24, 5.646, 19.204], [1.566, 9.115, 20.681], [1.663, 2.194, 20.699], [8.989, 7.377, 24.785], [8.222, 1.724, 14.791], [-0.076, 7.378, 23.26], [5.176, 7.376, 23.265], [2.588, 5.626, 24.361], [2.587, 2.128, 24.364], [3.737, 7.376, 24.789], [9.57, 7.268, 19.407], [2.589, 9.125, 24.363], [6.581, 2.127, 22.782], [6.544, 0.377, 24.735], [6.623, 5.863, 20.744], [0.666, 9.623, 12.859], [0.552, 0.888, 14.835], [7.244, -0.064, 13.559], [0.208, 3.809, 20.99], [4.298, 3.849, 19.124], [5.423, 1.824, 14.335], [2.907, 10.306, 14.037], [1.391, 8.695, 17.22], [2.853, 2.284, 15.09], [0.113, 6.98, 13.013], [2.401, 5.381, 17.064], [1.617, 1.971, 17.037], [2.644, 7.269, 16.789], [4.032, 8.475, 10.933], [2.687, 3.711, 13.974], [6.991, 9.04, 16.976], [2.752, 0.329, 20.768], [0.015, 7.585, 17.544], [7.822, 7.122, 17.708], [5.621, 9.447, 18.821], [6.601, 4.009, 15.213], [0.4, 2.068, 19.068], [4.262, 0.509, 15.117], [6.729, 3.356, 12.633]]}, "notes_on_the_results": {"known_limit": "Where our DFT code holds a lanthanide's 4f shell in the core, it uses pslibrary's PAW files with an added f projector. That projector was set by agreement with VASP, so a repeat in VASP isn't wholly independent. "}, "run_times": ["melt and quench of 2 cells with the learned potential PET-MAD, 64 runs (168 atoms): 1,987 to 5,715 s each on 4 vCPUs (AMD EPYC, Intel Xeon).", "r²SCAN relaxation in our DFT code, 127 runs (168 atoms): 121 to 622 s each on 16 vCPUs (AMD EPYC, Intel Xeon).", "HSE06 single point in our DFT code, 4 runs (168 atoms): 424 to 1,151 s each on 16 vCPUs (AMD EPYC, Intel Xeon)."]}